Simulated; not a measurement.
{"formula": "CrTaF6", "space_group": "I4/mmm", "property": "relaxed structure and formation energy", "method": {"name": "r²SCAN", "program": "dft", "known_error": "On oxides and halides in our tests, it missed measured formation enthalpies by 0.07 eV per atom and volumes by 1% on average. Its competing phases and elements may have used any of our builds. Put on one zero, their energies agreed within 0.13 meV per atom in nine of ten, but about one magnetic run in fifty ended in another state."}, "notes": ["A learned potential took the relaxation's first steps, and DFT finished it. No distortion of lower symmetry was looked for, except any that an order of spins or orbitals brings, so the crystal may be unstable against one.", "The values with spin–orbit coupling rest on a further run, with no atom moved and the spins started along c. All the others leave it out.", "The hull is built from a list of measured and predicted phases of these elements, in the same method. Most of those were relaxed by a learned potential and then loosely by DFT, which in a few left the potential's cell as it was.", "In our tests the cohesive energies of 22 transition metals missed by 0.4 eV per atom on average, and a compound carries its elements' errors in proportion.", "A label such as F1 counts that element's sites, in the structure's order.", "Our list of phases has no other structure of this formula, so none was compared.", "Its gap is called direct or indirect in the zone of the magnetic cell, which is twice as large as the crystal's primitive cell and folds its bands.", "The magnetic orders were compared without spin–orbit coupling, which is strong on Ta, and can change which is lowest.", "r²SCAN can choose the wrong magnetic order, or give one to a crystal that really has none.", "r²SCAN puts the magnetic metals Cr, Fe and Co too low in energy beside many of their compounds, so this crystal's energy above the hull may be too high."], "caution": "Some of these results are doubtful; see the notes after them.", "structure": {"cell": {"a": 5.647, "c": 8.63}, "sites": [["Cr", "2a", 0, 0, 0], ["Ta", "2b", 0, 0, 0.5], ["F", "4e", 0, 0, 0.2784], ["F", "8h", 0.2471, 0.2471, 0]], "relaxed_in": "r²SCAN", "before_relaxation": {"source": "a calculated one from the Alexandria database", "space_group": "Fm-3m", "cell": {"a": 8.538}, "sites": [["Cr", "4a", 0, 0, 0], ["Ta", "4b", 0.5, 0.5, 0.5], ["F", "24e", 0.2731, 0, 0]]}}, "values": {"formation_energy_eV_per_atom": -3.028, "energy_above_hull_meV_per_atom": 108, "cohesive_energy_eV_per_atom": 5.12, "band_gap_eV": 0.53, "gap_is_direct": false, "least_direct_gap_eV": 0.7, "density_g_per_cm3": 4.19, "volume_Å3_per_atom": 17.2, "magnetic_order": "antiferromagnetic", "kind_of_order_is_decided_in_this_method": false, "net_moment_μB_per_formula_unit": 0.0, "formation_energy_with_spin_orbit_eV_per_atom": -3.027, "band_gap_with_spin_orbit_eV": 0.51, "dimensions_of_bonding": 3, "is_polar": false, "nearest_neighbours_Å": {"Ta–F": 1.91, "Cr–F": 1.97}, "neighbours": {"Cr": "6 F (4 at 1.97 and 2 at 2.40 Å) [CrF₆ octahedron, uneven bonds]", "Ta": "6 F (2 at 1.91 and 4 at 2.02 Å) [TaF₆ octahedron]", "F1": "1 Ta at 1.91 Å and 1 Cr at 2.40 Å (Ta–F–Cr 180°)", "F2": "1 Cr at 1.97 Å and 1 Ta at 2.02 Å (Cr–F–Ta 180°)"}, "shortest_distances_of_other_pairs_Å": {"Cr–Ta": 3.99}, "lowest_mixture_of_other_formulas": [{"formula": "CrTa2F12", "space_group": "P-1", "share_of_atoms": 0.938, "formation_energy_eV_per_atom": -3.345, "structure_is_by_analogy": true}, {"formula": "Cr", "share_of_atoms": 0.062}], "energy_above_that_mixture_meV_per_atom": 108}, "notes_on_the_results": {"notes": ["The crystal's relaxation began in space group Fm-3m with 8 atoms in the primitive cell, and didn't keep that symmetry.", "Through its 6 F, Cr shares corners with 6 Ta. Through its 6 F, Ta shares corners with 6 Cr.", "The formation energy is relative to antiferromagnetic bcc Cr, bcc Ta and F₂ molecules.", "The relaxed crystal is itself among the listed phases, one built by analogy.", "The magnetic order is undecided, since the states that were compared may fill their orbitals differently.", "Against the structure on which the magnetic orders were first compared, the lowest one's relaxation strains the crystal by up to 5.0% and shifts atoms by up to 0.17 Å.", "Without a U, the gap in r²SCAN of a compound with moments on an open d shell can be several times too narrow."]}, "run_times": {"relaxation_and_ground_state": ["The learned potential PET-OMat, first guess at the structure, which DFT may not use (8 atoms): 10 s on 4 vCPUs (AMD EPYC).", "r²SCAN single point, 11 runs (spin-polarised): from 7 s (8 atoms, 4×4×4 k-mesh) to 22 s (8 atoms, 9×9×9 k-mesh) on 4 vCPUs (Intel Xeon), summing to 2.5 min.", "r²SCAN relaxation (8 atoms, 5×5×5 k-mesh, spin-polarised, 8 steps): 70 s on 4 vCPUs (Intel Xeon).", "r²SCAN relaxation (8 atoms, 7×7×7 k-mesh, spin-polarised, 2 steps): 7 s on 16 vCPUs (AMD EPYC).", "r²SCAN single point, 6 runs (spin-polarised, light settings): from 9 s (8 atoms, 5×5×5 k-mesh) to 18 s (16 atoms, 64 k-points) on 4 vCPUs (Intel Xeon), summing to 84 s.", "r²SCAN relaxation, 2 runs (spin-polarised): 20 s (8 atoms, 7×7×7 k-mesh, 10 steps) and 30 s (16 atoms, 150 k-points, 9 steps) on 16 vCPUs (Intel Xeon).", "r²SCAN single point with band energies, 2 runs (16 atoms, 150 k-points, spin-polarised): 11 s (bands at 12 k-points) and 13 s (bands at 67 k-points) on 16 vCPUs (Intel Xeon).", "r²SCAN single point with band energies (16 atoms, 75 k-points, bands at 10 k-points, spin-polarised): 16 s on 4 vCPUs (Intel Xeon).", "r²SCAN+SOC single point with band energies (16 atoms, 75 k-points, bands at 10 k-points): 27 s on 16 vCPUs (Intel Xeon).", "Together these used 51 vCPU-minutes."]}}